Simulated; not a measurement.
{"formula": "Ba2CoMnAl2F14", "space_group": "C2/c", "property": "electric field gradients and quadrupole couplings", "method": {"name": "r²SCAN+U (U = 2.3 eV on Co and 1.7 eV on Mn)", "program": "dft", "known_error": "In our tests on 74 crystals, none a known magnet or with a U, 83 quadrupole couplings lay typically 10% from the measured ones, but small ones can be far off, and in four salts with nearly degenerate d orbitals Fe's Mössbauer splittings were mostly 1.6 to 3 times too large."}, "notes": ["The gradients are for atoms at rest. Vzz is the tensor's principal value of largest size. A coupling is the size of eQVzz/h, for the isotope's tabulated quadrupole moment Q (Stone, IAEA, INDC(NDS)-0833, 2021). A site's number counts its element's sites in the structure's order.", "The gradients are those of the magnetic state, whose order, uneven filling of the orbitals or slight distortion can give a site a gradient or an asymmetry that the structure's symmetry forbids. Where it makes a site's atoms differ, the largest is given. An NQR line leaves out the hyperfine field of that order, which would split it.", "The remaining notes are on the crystal's structure and ground state.", "In our tests on five chlorides and bromides, the gap in r²SCAN with a U was up to 1.5 eV too narrow. We have tested no fluoride, whose gap may be several eV too narrow.", "r²SCAN+U can choose the wrong magnetic order, or give one to a crystal that really has none."], "caution": "Some of these results are doubtful; see the notes after them.", "structure": {"cell": {"a": 13.656, "b": 5.175, "c": 14.365, "beta": 91.39}, "sites": [["Ba", "8f", 0.1904, 0.4613, 0.1198], ["Co", "4a", 0, 0, 0], ["Mn", "4e", 0, 0.9497, 0.25], ["Al", "8f", 0.1173, 0.5046, 0.3754], ["F", "8f", 0.0043, 0.4073, 0.6581], ["F", "8f", 0.0616, 0.0657, 0.126], ["F", "8f", 0.0799, 0.3222, 0.4756], ["F", "8f", 0.1199, 0.2281, 0.3003], ["F", "8f", 0.1222, 0.207, 0.952], ["F", "8f", 0.1607, 0.2895, 0.7818], ["F", "8f", 0.2418, 0.4507, 0.4139]], "relaxed_in": "r²SCAN+U (U = 2.3 eV on Co and 1.7 eV on Mn)", "starting_structure": "a calculated one from the Materials Project"}, "values": {"sites": {"Ba": {"Vzz_1e21_V_per_m2": 3.83, "asymmetry": 0.26, "isotope": "137Ba", "quadrupole_coupling_size_MHz": 21.9, "highest_NQR_line_MHz": 11.1}, "Co": {"Vzz_1e21_V_per_m2": 8.98, "asymmetry": 0.31, "isotope": "59Co", "quadrupole_coupling_size_MHz": 91.2, "highest_NQR_line_MHz": 19.4}, "Mn": {"Vzz_1e21_V_per_m2": -5.99, "asymmetry": 0.67, "isotope": "55Mn", "quadrupole_coupling_size_MHz": 47.8, "highest_NQR_line_MHz": 13.3}, "Al": {"Vzz_1e21_V_per_m2": -0.81, "asymmetry": 0.24, "Vzz_axis": "towards a neighbouring F", "isotope": "27Al", "quadrupole_coupling_size_MHz": 2.87, "highest_NQR_line_MHz": 0.852}, "F1": {"Vzz_1e21_V_per_m2": 5.99, "asymmetry": 0.94}, "F2": {"Vzz_1e21_V_per_m2": 6.17, "asymmetry": 0.77}, "F3": {"Vzz_1e21_V_per_m2": 8.11, "asymmetry": 0.59}, "F4": {"Vzz_1e21_V_per_m2": 6.09, "asymmetry": 0.35}, "F5": {"Vzz_1e21_V_per_m2": 5.88, "asymmetry": 0.54}, "F6": {"Vzz_1e21_V_per_m2": 4.77, "asymmetry": 0.31}, "F7": {"Vzz_1e21_V_per_m2": 4.72, "asymmetry": 0.32}}}, "ground_state": {"method": "r²SCAN+U", "program": "dft", "energy_above_hull_meV_per_atom": 0, "magnetic_order": "ferrimagnetic", "kind_of_order_is_decided_in_this_method": false}, "notes_on_the_results": {"notes": ["By Löwdin's projections, Al's p orbital along the axis of Vzz holds 0.39 electrons, and the two across it 0.38 each on average. These counts move charge from anions to cations, so they compare only between sites with like neighbours, and to about 0.03 electron. In our tests an imbalance of under 0.2 electron followed the gradient poorly.", "Where the asymmetry is near 1, Vzz's sign and axis say little.", "The remaining notes are on the crystal's structure and ground state.", "The magnetic order is undecided, since the lowest states are too close to rank with confidence.", "The electrons with a U may settle in several states, and this is the lowest that a search found in this cell."]}, "run_times": {"this_property": ["r²SCAN+U single point with electric field gradients (40 atoms, 96 k-points, spin-polarised): 1.7 min on 16 vCPUs (AMD EPYC).", "r²SCAN+U single point (40 atoms, 96 k-points, spin-polarised): 1.9 min on 16 vCPUs (AMD EPYC).", "Together these used 57 vCPU-minutes."]}}